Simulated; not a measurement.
{"film": "Ru", "face": "Ru(10-11)", "precursor": "Ru(C6H6)(chd)", "co_reactants": ["O3"], "abbreviations": {"chd": "1,3-cyclohexadiene, C6H8", "C6H6": "benzene, C6H6"}, "about": "A calculated cycle of thermal atomic layer deposition (ALD), in growth on one face of the film itself, so it says nothing of nucleation on another material. Its values are calculated, and use a measurement only where they say so. The precursor and the process may never have been tried, and volatility wasn't calculated. * marks an adsorbed species, (g) a gas and (s) a solid. Formulas show which atoms are joined, and no multiple bonds.", "caveat": "In rev-vdW-DF2's tests of this slab with Cl, CO and an adatom, a finer k-mesh than the energies' moved an energy of adsorption by up to 0.02 eV (1.0%), a wider cell (where the site was the same) by 0.008 eV (0.4%), and more held layers by 0.09 eV (4.8%), where the percentages are of those energies' mean size.", "series": ["Thermal ALD on Ru(10-11) with O3, in which the metal's precursor changes", "Thermal ALD on Ru(10-11) from Ru(C6H6)(chd), in which the co-reactant changes", "Thermal ALD from Ru(C6H6)(chd) and O3, in which the film or its face changes"], "conditions": "Ru(C6H6)(chd) at 10 Pa for 2 s, then O3 at 100 Pa for 10 s, each followed by 5 s in vacuum.", "method": {"slab": "The slab was cut from the crystal at rev-vdW-DF2's lattice (a = 2.711, c = 4.276 Å), and is 6.5 Å thick, with its lowest 50% of atoms held. In rev-vdW-DF2 its surface energy is 10% above that of the lowest face that was tried, (0001).", "dft": "Plane-wave PAW DFT in our DFT code. Each adsorbed fragment and each step was calculated alone on a slab about 11 to 14 Å wide. Learned potentials proposed poses and paths, and rev-vdW-DF2 gave the structures and the adsorbates' harmonic vibrations. r²SCAN+rVV10, optB88-vdW and RPBE are single points on those. optB88-vdW is close kin to rev-vdW-DF2, so their agreement shows little. RPBE has no dispersion, and can leave a molecule unbound on those structures, which acts as a false barrier to its landing, so its kinetics means little for bulky precursors.", "network": "The steps were listed by rule: the loss of each ligand, the scissions of small fragments, chosen transfers of H and of ligands, and the ways to volatile products. A step outside that list may be faster. A metal complex or silane that any of our cycles doses is taken only in the pose in which it lands, even where a step makes it on the face. Some have a form that is lower by 0.2 to about 2 eV, so such a step can be far too slow. A larger ligand breaks down only by the one or two routes that a rough search with the learned potential PET-MAD found easiest, and takes H in one order. That choice matters: for one Ru precursor, adding other cycles' carbon fragments cut the growth 7 to 600 times, and the precursor's own deposition thousands of times.", "rates": "Harmonic transition-state theory, on the adsorbates' own modes less a saddle's lowest, with those under 50 cm⁻¹ raised to that, and ideal gases with their full entropy. There's no tunnelling, and equivalent paths count once. Diffusion and a molecule's landing in its adsorbed state are assumed to have no barrier. An atom joins or leaves a solid, with no barrier, as a bare adatom. On a flat face a lone one usually lies well above the solid, so the last ligand may leave more easily at a real step or island. A metal atom can also do so with one of the face's O, as at a kink, and in a further run with one halogen. Either can give etching, which may or may not be real. Where DFT's layers of a compound film's own elements, or of Al or Zn, gather into islands, atoms also pass straight between those and the solids, which can speed etching as well as growth, though a step's values are a lone adatom's. Other atoms first have to leave theirs.", "simulation": "Our own mean-field rate equations, with 15 sites a nm² and nothing fitted to measurements, ran from the clean face for up to 100 cycles. Residues can go on building up for thousands, so even a growth that isn't marked as still changing may later fall, or stop. By-products never return, one with a metal, Si or B but no C or H leaves no faster than its vapour pressure in that functional allows (where it isn't also a reactant, and the calculated solids and 100 Pa of O2 can make it up; RPBE's is often many powers of ten above the others', and can give false etching), and the face keeps its structure. In a cycle, residues stay on top and block the face, and a solid that their chemical potentials favour is only noted. The precursor was also run by itself, on the steps that all its cycles on this face share, and once more with its metal's carbides, nitrides, oxides and phosphides free to grow and one atomic layer of the film within reach. Any carbon of its own can also become graphite, with no barrier, in a third such run, and in no other. In those three its own O, and its N except on a nitride, are crowded as its other fragments are. No other solid has a surface of its own, so the model can miss the growth of an oxide that ends a real window. The cycles ended sooner only where they repeated exactly, or were very slow to integrate. Any others are marked as still changing if their deposit varied by over 5% plus 0.005 atoms a nm² in the last 30, unless they swing. A swing's mean can depend on the time steps. Bare foreign adatoms that are under 1e-20 a site name no solid, unless the face also holds islands of them, or bare carbon chains.", "crowding": "A fragment's binding weakens as in DFT's layers of it, or of one with the same two or more atoms other than H, and steeply beyond the densest, which a small cell can make too sharp for a large ligand. Any other, and NH3, is raised by the layer's spreading pressure times its van der Waals footprint, and if it's volatile by at most its binding. Any attraction in DFT's layers is left out, unless single atoms gather into islands. A gas with a calculated vapour pressure counts as volatile above 1e-4 Pa, a sharp switch that can itself start or stop the growth. Only this cycle's own layers lend their curves, so another cycle on this face may crowd the same fragment differently. A molecule that may lie on top of the layer takes almost no room, so one that evaporates slowly can pile up past a layer. A metal complex's saddle is raised as its reactants are, and any other by the mean of its two sides. There are no hydrogen bonds between unlike species, so NH3 and H2O are hindered too much. In 5678 of our rev-vdW-DF2 calculations of a fragment or a saddle in a layer of another, made after this rule was chosen, the mean rise was 0.52 eV, and 0.80 eV by this rule, whose mean error was 0.50 eV (77% of the rises' mean size). 40% of those layers were of O, CO, Cl or F, and 75% on pure metals. A full layer can jam, since a step's products need their whole size in it, which can give a false lack of growth. Growth can be very sensitive to those sizes: making one residue 7% smaller cut one cycle's a hundredfold, and giving fragments that differ only in H their own sizes, in place of one, moved some onsets by over 200 K, in several functionals alike. The model also assumes that H crowds only H, that bare metal atoms crowd only each other, that a co-reactant's own O, N, halogen, Si, B, Al or Zn species crowd only each other (but for O beside a halide or oxide precursor), and that all the rest crowd each other. In DFT's layers those groups do crowd each other. The assumption stands in for a real layer's defects and for reactions on top of it, so the groups' amounts can add up to more than a real face holds. One further run has a single group. Where a layer was calculated in two cells, and its lone fragment binds more strongly in the wider one than in the narrower, that gain is left out, as is any smaller repulsion. Here an adsorbed metal atom with two or more O and nothing else is crowded as those O are, since by its footprint it would take the place of a layer of O. DFT's few cells of such oxides among O crowd them less than that, so their escape may be underestimated."}, "checks_against_measurements": ["This model missed our pass mark against published processes (70% of each outcome right, and temperatures within 50 K, better than guessing their median and 75% in order). So did an earlier version, whose cases guided its changes. It ran at its own doses, on flat faces, and is fitted to no case, but wasn't built blind to any. Growth counted, self-limited or not, at any temperature that the paper tried, unless one foreign solid stayed favoured. The figures are rev-vdW-DF2's. Its new cases are too few for a pass. Of 6 processes that grew the metal, it grew it in 3, but all of those are just old cases with one more dose. In 6 that grew an oxide or a nitride, it grew no metal, but nothing else either. For 7 precursors, its temperatures of decomposition were a mean 219 K from the published ones (42% of the absolute temperature; +162 K with its sign), or 120 K (23%; +40 K) if their carbon can become graphite, against 85 K for guessing their median. Many of the published ones are only upper bounds, and one is disputed. On the old cases, which are no test of the changes, it grew the metal in 19 of the 24 that did (RPBE in 4, and rev-vdW-DF2 in 2 if every adsorbate crowds every other), and wrongly in 3 of the 11 that didn't. It was off by 78 K (16%; +58 K) in 18 lowest reported temperatures of growth, against 47 K for guessing, and by 267 K (50%; +255 K) in 8 of decomposition, or 126 K (24%; +37 K) with graphite, against 86 K. Temperatures outside 50 to 650 °C count as those ends, and without graphite 9 of the 15 precursors didn't decompose below 650 °C. Most of the processes that grew the metal burn the ligands of Ru, Rh or Ir, and none confirms the model's growth from a chloride, or of a silicide or an aluminide.", "The model also missed our pass mark on published processes for Co, Cu, Ni, Pt, W and four nitrides, with no silicide or aluminide among them. They were listed beforehand, but the model was then changed after runs on closely related cycles, and a few weren't calculated. In rev-vdW-DF2 it grew the metal in 13 of 15 that did (7 if every adsorbate crowds every other, and 4 in RPBE), though two of those were only a Cu precursor's own decomposition. The count stayed at 13 until more of nitrogen's steps were added, which made it 14, but that came after these results had been seen, so the gain is no test. It grew the metal in just 2 of 12 more that had been set aside as poorer tests. It grew a conducting nitride in 2 of 10 that did, and only from 450 °C. Of 28 that gave an oxide, another nitride or nothing, it wrongly grew the conductor in 11 (4 with that crowding), and nothing in 14. With O₂ or O₃ as the only co-reactant, all 12 processes of Co, Cu, Ni and W really gave oxides, but it gave the metal in 7. It was off by a mean 122 K (23% of the absolute temperature; +89 K with its sign) in 11 lowest reported temperatures of growth, most of all on the nitrides, against 79 K for guessing their median. In 11 temperatures of decomposition, many only bounds and none on Cu or Ni, it was off by 264 K (51%; +264 K), or 135 K (26%; +84 K) with graphite, against 66 K. Those figures count as 650 °C the 2 that didn't grow below that, and the 7 that didn't decompose (1 with graphite).", "Against the tabulated enthalpies of 26 whole reactions of 12 precursors (halides, carbonyls and RuO₄), for each molecule of precursor, the mean absolute error was 1.57 eV (47% of the mean size) in rev-vdW-DF2, 1.59 (47%) in r²SCAN+rVV10, 1.94 (57%) in optB88-vdW and 1.76 (52%) in RPBE. Every one was too far uphill in every method, so the methods' spread doesn't show this error. VASP repeated three of them in all but RPBE, and was a further 0.05 to 0.36 eV uphill (2% to 13% of the error). In rev-vdW-DF2, 93 differences between them of over 0.3 eV (5.1 on average) were 15% off, and 95% had the right sign. So rev-vdW-DF2 missed our pass mark (0.5 eV and 15%). For 3 that burn two precursors' ligands, the mean absolute error was 5.53 eV (8.9% of the mean size) in rev-vdW-DF2, 4.46 (7.1%) in r²SCAN+rVV10, 5.67 (9.1%) in optB88-vdW and 4.88 (7.8%) in RPBE. So rev-vdW-DF2 missed our pass mark (the same).", "Against 15 barriers of small molecules on Ru, Rh, Ir and NiAl, derived from measurements (three are those of functionals that match molecular beams, one of them RPBE), the mean absolute error was 0.41 eV (46% of the mean size) in rev-vdW-DF2, 0.50 (55%) in r²SCAN+rVV10, 0.35 (39%) in optB88-vdW and 0.16 (18%) in RPBE. On average rev-vdW-DF2 put the 7 from the gas 0.56 eV (77%) too low, the 5 splittings on the surface 0.29 eV (31%) too low and the 3 recombinations 0.28 eV (22%) too high. In rev-vdW-DF2, 29 differences between them of over 0.2 eV (0.87 on average) were 58% off, and 86% had the right sign. So rev-vdW-DF2 missed our pass mark (0.2 eV and 25%, with differences under 50% off and 85% right in sign). RPBE met it. Trends between faces are barely tested. No measured case had a halogen, a precursor or a large ligand, or was on Mo or a silicide.", "Against 9 binding energies of H, O and small molecules on Ru, Rh and Ir, derived from measurements, the mean absolute error was 0.33 eV (29% of the mean size) in rev-vdW-DF2, 0.49 (43%) in r²SCAN+rVV10, 0.33 (29%) in optB88-vdW and 0.29 (25%) in RPBE. In rev-vdW-DF2, all of them were too strong. RPBE's error is mostly that of NH₃ and two alkanes, which it binds too weakly or not at all. In rev-vdW-DF2, 7 differences between them of over 0.2 eV (0.61 on average) were 25% off, and 100% had the right sign. So rev-vdW-DF2 missed our pass mark (0.2 eV and 25%, with differences under 50% off and 85% right in sign). Trends between faces are barely tested. No measured case had a halogen, a precursor or a large ligand, or was on Mo or a compound."], "this_network": {"fragments": 95, "steps": {"with a saddle": 159, "with no saddle on their lowest proposed path": 2, "with an estimated top": 6}, "layers": 12}, "how_steps_are_given": "Each functional's list is the reaction energy and the barrier (electronic, in eV), and log10 of the rate constant per second at 200, 300 and 400 °C. All are for the bare face, and count from reactants that lie apart, so crowding changes them. A rate is the constant times each reactant's coverage, and a landing's is for one site at its dose's pressure. The bonds and the prefactor are rev-vdW-DF2's, and the prefactor goes with the electronic barrier at 300 °C. The lists of fastest steps rank only scissions, chosen transfers and desorption, and not additions or most other reverse steps, which may be faster.", "cycle": {"simulation": "rev-vdW-DF2's at 350 °C", "outcome": "self-limited growth", "its last cycle's balance for each Ru atom, to two figures, without traces but with side reactions, which an endless supply of gas can make huge": "Ru(C6H6)(chd)(g) + 6.4e+06 O3(g) → Ru(s) + 0.53 C6H6(g) + 7.1 CO2(g) + 1.7 CO(g) + 3.3 H2(g) + 9.6e+06 O2(g) + 2.1 H2O(g)", "route": "One closed route along that cycle's net flows, for one unit of Ru. Others run beside it, so its net reaction needn't be the balance.", "net": {"reaction": "Ru(C6H6)(chd)(g) + 8 O3(g) → Ru(s) + 12 CO2(g) + 7 H2(g)", "electronic energy, and free energy at 200, 300 and 400 °C with each gas at 1 bar, in eV": {"rev-vdW-DF2": [-58.67, -65.62, -66.89, -68.16], "r²SCAN+rVV10": [-61.58, -68.53, -69.8, -71.08], "optB88-vdW": [-59.42, -66.37, -67.64, -68.91], "RPBE": [-59.6, -66.55, -67.82, -69.1]}, "agreement": "The functionals agree on the sign at 300 °C, where they differ by up to 2.91 eV, or 4% of its mean size.", "by_other_methods": {"about": "Enthalpy at 298 K, partly from measurement. The gases and the solid's free atoms are in each method, in Gaussians, with rev-vdW-DF2's vibrations. The atoms condense by their elements' measured enthalpies of sublimation (CRC Handbook, 2000), and a compound forms from its elements in rev-vdW-DF2. It has no spin–orbit coupling, whose lowering of a heavy atom would put deposition further downhill. No rate or simulation uses it. Against the tabulated enthalpies of 12 reductions of gaseous halides and oxides by H₂, the mean absolute error was 0.46 eV (20% of the mean size) in ωB97M-V, 0.55 (23%) in ωB97M(2) and 0.35 (15%) in CCSD(T). So ωB97M-V missed our pass mark (0.5 eV and 15%). On the 26 reactions by which the slabs' methods were checked, the mean absolute error was 0.72 eV (21% of the mean size) in ωB97M-V, 0.85 (25%) in ωB97M(2) and 0.32 (9.4%) in CCSD(T). On the 3 that burn ligands, the mean absolute error was 1.68 eV (2.7% of the mean size) in ωB97M-V, 1.68 (2.7%) in ωB97M(2) and 0.32 (2.1%) in CCSD(T) (on the 1 that gave a value). No scored case had Rh or Ir.", "enthalpy_at_25_°C_eV": {"CCSD(T)": -63.62, "ωB97M-V": -65.88, "ωB97M(2)": -65.11}}}, "doses": [{"dose": "Ru(C6H6)(chd)", "sum": "Ru(C6H6)(chd)(g) + 8 O* → Ru(s) + 4 CO2(g) + 7 H2(g) + 8 C*", "steps": [{"step": "Ru(C6H6)(chd)(g) → Ru(C6H6)(chd)*", "rev-vdW-DF2": [-1.96, 0.0, 3.7, 3.7, 3.6], "r²SCAN+rVV10": [-2.35, 0.0, 3.7, 3.7, 3.6], "optB88-vdW": [-1.88, 0.0, 3.7, 3.7, 3.6], "RPBE": [-0.14, 0.0, -0.2, -0.3, -0.4]}, {"step": "Ru(C6H6)(chd)* → Ru(cyclo[CCHCHCHCHCH])(chd)* + H*", "rev-vdW-DF2": [-3.16, 0.55, 9.6, 10.3, 10.8], "r²SCAN+rVV10": [-3.43, 0.55, 9.6, 10.3, 10.9], "optB88-vdW": [-3.02, 0.7, 8.1, 9.1, 9.8], "RPBE": [-2.12, 0.9, 5.9, 7.2, 8.2], "bonds_at_the_saddle": "C–H 1.58 Å", "log10_prefactor": 15.2}, {"step": "Ru(cyclo[CCHCHCHCHCH])(chd)* → Ru(chd)* + cyclo[CCHCHCHCHCH]*", "rev-vdW-DF2": [-0.2, 6.4, 7.6, 8.4], "r²SCAN+rVV10": [-0.26, 0.72, 5.7, 7.0, 8.0], "optB88-vdW": [-0.17, 0.65, 6.5, 7.7, 8.6], "RPBE": [-0.03, 0.63, 6.7, 7.9, 8.7], "bonds_at_the_saddle": "Ru–C 2.44 Å", "log10_prefactor": 13.4}, {"step": "Ru(chd)* → Ru(cyclo[CH2CHCHCHCHCH])* + H*", "rev-vdW-DF2": [-0.67, 8.3, 9.2, 9.9], "r²SCAN+rVV10": [-0.79, 7.3, 8.4, 9.2], "optB88-vdW": [-0.51, 0.62, 7.7, 8.8, 9.5], "RPBE": [-0.35, 0.26, 11.5, 11.9, 12.2], "bonds_at_the_saddle": "C–H 1.48 Å", "log10_prefactor": 14.2}, {"step": "Ru(cyclo[CH2CHCHCHCHCH])* → Ru* + cyclo[CH2CHCHCHCHCH]*", "rev-vdW-DF2": [-0.18, 0.59, 6.9, 7.9, 8.7], "r²SCAN+rVV10": [-0.14, 0.68, 5.9, 7.2, 8.0], "optB88-vdW": [-0.2, 0.61, 6.7, 7.8, 8.6], "RPBE": [-0.13, 0.77, 4.9, 6.4, 7.4], "bonds_at_the_saddle": "Ru–C 3.32 Å", "log10_prefactor": 13.1}, {"step": "cyclo[CH2CHCHCHCHCH]* → C6H6* + H*", "rev-vdW-DF2": [-0.8, 0.26, 10.2, 10.6, 10.9], "r²SCAN+rVV10": [-0.92, 0.22, 10.6, 10.9, 11.1], "optB88-vdW": [0.37, 9.1, 9.7, 10.1], "RPBE": [-0.6, 0.42, 8.5, 9.2, 9.6], "bonds_at_the_saddle": "C–H 1.16 Å", "log10_prefactor": 12.9}, {"step": "C6H6* → cyclo[CCHCHCHCHCH]* + H*", "rev-vdW-DF2": [-0.06, 8.3, 9.2, 9.8], "r²SCAN+rVV10": [-0.11, 0.6, 8.0, 8.9, 9.6], "optB88-vdW": [-0.01, 0.61, 7.9, 8.8, 9.5], "RPBE": [-0.03, 0.61, 8.0, 8.9, 9.5], "bonds_at_the_saddle": "C–H 1.63 Å", "log10_prefactor": 14.2}, {"step": "cyclo[CCHCHCHCHCH]* → cyclo[CCCHCHCHCH]* + H*", "times": "2", "rev-vdW-DF2": [-0.23, 0.48, 9.3, 10.0, 10.5], "r²SCAN+rVV10": [-0.28, 0.5, 9.0, 9.8, 10.3], "optB88-vdW": [-0.19, 0.51, 9.0, 9.8, 10.3], "RPBE": [-0.21, 0.5, 9.1, 9.8, 10.4], "bonds_at_the_saddle": "C–H 1.63 Å", "log10_prefactor": 14.2}, {"step": "cyclo[CCCHCHCHCH]* → CCHCHCHCHC*", "times": "2", "rev-vdW-DF2": [-0.62, 1.28, 0.5, 2.8, 4.4], "r²SCAN+rVV10": [-0.77, 1.32, 0.1, 2.5, 4.1], "optB88-vdW": [-0.43, 1.34, -0.1, 2.3, 4.0], "RPBE": [-0.54, 1.31, 0.2, 2.6, 4.2], "bonds_at_the_saddle": "C–C 1.86 Å", "log10_prefactor": 14.1}, {"step": "CCHCHCHCHC* → CCHCHCCHC* + H*", "times": "2", "rev-vdW-DF2": [-0.48, 0.25, 11.5, 11.8, 12.0], "r²SCAN+rVV10": [-0.53, 0.26, 11.4, 11.7, 12.0], "optB88-vdW": [-0.44, 0.28, 11.1, 11.5, 11.8], "RPBE": [-0.46, 0.27, 11.3, 11.7, 11.9], "bonds_at_the_saddle": "C–H 1.56 Å", "log10_prefactor": 14.0}, {"step": "CCHCHCCHC* → CHCCHCHC* + C*", "times": "2", "rev-vdW-DF2": [-0.06, 1.31, -0.1, 2.3, 4.0], "r²SCAN+rVV10": [-0.14, 1.35, -0.5, 2.0, 3.7], "optB88-vdW": [0.0, 1.32, -0.2, 2.2, 3.9], "RPBE": [-0.02, 1.3, 0.0, 2.4, 4.1], "bonds_at_the_saddle": "C–C 1.96 Å", "log10_prefactor": 13.9}, {"step": "CHCCHCHC* → CCHCHC* + CH*", "times": "2", "rev-vdW-DF2": [-1.01, 7.2, 8.2, 9.0], "r²SCAN+rVV10": [-1.15, 0.56, 7.3, 8.3, 9.0], "optB88-vdW": [-0.9, 0.65, 6.3, 7.5, 8.3], "RPBE": [-0.92, 0.62, 6.7, 7.8, 8.5], "bonds_at_the_saddle": "C–C 1.89 Å", "log10_prefactor": 13.2}, {"step": "CCHCHC* → 2 CHC*", "times": "2", "rev-vdW-DF2": [0.2, 1.47, -1.1, 1.5, 3.4], "r²SCAN+rVV10": [0.11, 1.52, -1.6, 1.1, 3.0], "optB88-vdW": [0.28, 1.5, -1.4, 1.2, 3.1], "RPBE": [0.21, 1.53, -1.7, 1.0, 2.9], "bonds_at_the_saddle": "C–C 2.02 Å", "log10_prefactor": 14.5}, {"step": "CHC* → C2* + H*", "times": "4", "rev-vdW-DF2": [0.4, 1.44, -0.4, 2.0, 3.7], "r²SCAN+rVV10": [0.31, 1.44, -0.4, 2.0, 3.7], "optB88-vdW": [0.47, 1.51, -1.2, 1.3, 3.1], "RPBE": [0.49, 1.49, -1.0, 1.5, 3.3], "bonds_at_the_saddle": "C–H 1.46 Å", "log10_prefactor": 14.6}, {"step": "C2* + O* → CCO*", "times": "4", "rev-vdW-DF2": [0.18, 1.66, -4.6, -1.5, 0.6], "r²SCAN+rVV10": [0.36, 1.82, -6.3, -2.9, -0.6], "optB88-vdW": [0.07, 1.6, -3.9, -1.0, 1.1], "RPBE": [-0.18, 1.67, -4.7, -1.6, 0.6], "bonds_at_the_saddle": "C–O 1.85 Å", "log10_prefactor": 13.1}, {"step": "CCO* → CO* + C*", "times": "4", "rev-vdW-DF2": [-0.98, 0.49, 8.1, 8.9, 9.5], "r²SCAN+rVV10": [-1.14, 0.44, 8.6, 9.3, 9.8], "optB88-vdW": [-0.84, 0.61, 6.8, 7.8, 8.6], "RPBE": [-0.78, 0.59, 7.0, 8.0, 8.7], "bonds_at_the_saddle": "C–C 1.67 Å", "log10_prefactor": 13.2}, {"step": "CO* + O* → CO2*", "times": "4", "rev-vdW-DF2": [1.28, 1.52, -3.3, -0.5, 1.5], "r²SCAN+rVV10": [1.24, 1.58, -4.0, -1.0, 1.0], "optB88-vdW": [1.27, 1.46, -2.7, 0.1, 2.0], "RPBE": [1.4, 1.51, -3.2, -0.4, 1.6], "bonds_at_the_saddle": "C–O 1.68 Å", "log10_prefactor": 12.9}, {"step": "CO2* → CO2(g)", "times": "4", "rev-vdW-DF2": [0.86, 0.86, 7.4, 9.0, 10.1], "r²SCAN+rVV10": [1.14, 1.14, 4.4, 6.5, 8.0], "optB88-vdW": [0.79, 0.79, 8.1, 9.6, 10.6], "RPBE": [-0.15, 0.0, 13.0, 13.1, 13.1], "log10_prefactor": 16.5}, {"step": "CH* → C* + H*", "times": "2", "rev-vdW-DF2": [-0.12, 0.9, 5.1, 6.6, 7.6], "r²SCAN+rVV10": [-0.23, 0.88, 5.3, 6.8, 7.8], "optB88-vdW": [-0.03, 1.01, 4.0, 5.7, 6.8], "RPBE": [-0.03, 0.97, 4.4, 6.0, 7.1], "bonds_at_the_saddle": "C–H 1.47 Å", "log10_prefactor": 14.5}, {"step": "2 H* → H2*, with no saddle by assumption", "times": "7", "note": "Many starts of H2* fell apart as they relaxed on the learned potential PET-MAD, so the simulation lets it split and rejoin with no saddle, beside any path that has one. DFT didn't test that.", "reaction_energy_eV": {"rev-vdW-DF2": 0.81, "r²SCAN+rVV10": 0.92, "optB88-vdW": 0.74, "RPBE": 0.74}}, {"step": "H2* → H2(g)", "times": "7", "rev-vdW-DF2": [0.53, 0.53, 9.0, 9.9, 10.5], "r²SCAN+rVV10": [0.68, 0.68, 7.4, 8.6, 9.4], "optB88-vdW": [0.47, 0.47, 9.6, 10.4, 10.9], "RPBE": [0.32, 0.32, 11.3, 11.8, 12.1], "log10_prefactor": 14.6}, {"step": "Ru* → Ru(s)", "reaction_energy_eV": {"rev-vdW-DF2": -0.82, "r²SCAN+rVV10": -0.86, "optB88-vdW": -0.75, "RPBE": -0.7}}]}, {"dose": "O3", "sum": "8 O3(g) + 8 C* → 8 CO2(g) + 8 O*", "steps": [{"step": "O3(g) → 3 O*", "times": "8", "note": "No minimum was found for O3*, whose pieces stand for it.", "rev-vdW-DF2": [-10.74, 0.0, 5.1, 5.0, 5.0], "r²SCAN+rVV10": [-11.52, 0.0, 5.1, 5.0, 5.0], "optB88-vdW": [-10.78, 0.0, 5.1, 5.0, 5.0], "RPBE": [-9.54, 0.0, 5.1, 5.0, 5.0]}, {"step": "C* + O* → CO*", "times": "8", "rev-vdW-DF2": [0.78, 2.29, -10.9, -6.7, -3.7], "r²SCAN+rVV10": [0.95, 2.45, -12.6, -8.1, -4.9], "optB88-vdW": [0.69, 2.28, -10.8, -6.6, -3.6], "RPBE": [0.52, 2.25, -10.5, -6.4, -3.4], "bonds_at_the_saddle": "C–O 1.76 Å", "log10_prefactor": 13.4}, {"step": "CO* + O* → CO2*", "times": "8", "values": "as above"}, {"step": "CO2* → CO2(g)", "times": "8", "values": "as above"}]}]}, "competing_reactions": {"fastest_steps_of_each_reactant_and_ligand": {"Ru(C6H6)(chd)*": [{"step": "Ru(C6H6)(chd)* → Ru(cyclo[CCHCHCHCHCH])(chd)* + H*", "values": "as above"}, {"step": "Ru(C6H6)(chd)* → Ru(chd)* + C6H6*", "note": "Its top isn't a converged saddle, but is held where a learned potential's was. In DFT further bonds parted beyond its top.", "rev-vdW-DF2": [-3.29, 0.61, 8.0, 8.8, 9.4], "r²SCAN+rVV10": [-3.58, 0.59, 8.2, 9.0, 9.5], "optB88-vdW": [-3.18, 0.69, 7.0, 8.0, 8.7], "RPBE": [-2.12, 1.07, 3.0, 4.7, 5.9], "log10_prefactor": 14.1}, {"step": "Ru(C6H6)(chd)* → Ru(cyclo[CH2CHCHCHCHCH])(C6H6)* + H*", "rev-vdW-DF2": [-3.57, 0.82, 6.2, 7.4, 8.3], "r²SCAN+rVV10": [-3.92, 0.8, 6.4, 7.6, 8.4], "optB88-vdW": [-3.38, 0.89, 5.4, 6.8, 7.7], "RPBE": [-2.15, 1.04, 3.8, 5.4, 6.6], "bonds_at_the_saddle": "C–H 1.44 Å", "log10_prefactor": 14.6}, {"step": "Ru(C6H6)(chd)* → Ru(C6H6)(chd)(g)", "rev-vdW-DF2": [1.96, 1.96, -2.5, 1.1, 3.5], "r²SCAN+rVV10": [2.35, 2.35, -6.7, -2.4, 0.6], "optB88-vdW": [1.88, 1.88, -1.7, 1.7, 4.1], "RPBE": [0.14, 0.14, 13.0, 13.1, 13.1], "log10_prefactor": 18.3}], "chd*": [{"step": "chd* → cyclo[CH2CHCHCHCHCH]* + H*", "rev-vdW-DF2": [-0.67, 0.0, 13.0, 13.1, 13.1], "r²SCAN+rVV10": [-0.71, 0.03, 13.0, 13.1, 13.1], "optB88-vdW": [-0.68, 0.0, 13.0, 13.1, 13.1], "RPBE": [-0.65, 0.0, 13.0, 13.1, 13.1], "bonds_at_the_saddle": "C–H 1.39 Å", "log10_prefactor": 13.1}, {"step": "chd* → chd(g)", "rev-vdW-DF2": [2.73, 2.73, -10.9, -5.7, -2.2], "r²SCAN+rVV10": [3.18, 3.18, -15.7, -9.7, -5.5], "optB88-vdW": [2.5, 2.5, -8.4, -3.7, -0.4], "RPBE": [0.89, 0.89, 8.7, 10.4, 11.6], "log10_prefactor": 18.3}], "C6H6*": [{"step": "C6H6* → cyclo[CCHCHCHCHCH]* + H*", "values": "as above"}, {"step": "C6H6* + O* → cyclo[CCHCHCHCHCH]* + OH*", "rev-vdW-DF2": [0.53, 1.51, -1.8, 0.8, 2.6], "r²SCAN+rVV10": [0.5, 1.58, -2.6, 0.1, 2.1], "optB88-vdW": [0.54, 1.55, -2.2, 0.5, 2.3], "RPBE": [1.59, -2.6, 0.1, 2.0], "bonds_at_the_saddle": "C–H 1.44 Å, H–O 1.19 Å", "log10_prefactor": 14.1}, {"step": "C6H6* → C6H6(g)", "rev-vdW-DF2": [2.67, 2.67, -11.5, -6.5, -3.0], "r²SCAN+rVV10": [3.08, 3.08, -15.8, -10.0, -6.0], "optB88-vdW": [2.39, 2.39, -8.5, -4.0, -0.9], "RPBE": [0.83, 0.83, 8.2, 9.7, 10.8], "log10_prefactor": 17.0}]}, "the_precursor_alone": {"about": "One dose and purge of the precursor on the clean face at 400 °C, in rev-vdW-DF2's simulation.", "gases_given_off_less_taken_up_per_nm2": {"H2(g)": 5.9, "Ru(C6H6)(chd)(g)": -1.5, "C6H6(g)": 0.31}, "left_on_each_nm2": {"CCHCHC*": 4.0, "C*": 0.49, "C2*": 0.16}, "one_of_its_routes": "Ru(C6H6)(chd)(g) → Ru(s) + 3 CCHCHC* + 4 H2(g)", "steps": [{"step": "Ru(C6H6)(chd)(g) → Ru(C6H6)(chd)*", "values": "as above"}, {"step": "Ru(C6H6)(chd)* → Ru(cyclo[CCHCHCHCHCH])(chd)* + H*", "values": "as above"}, {"step": "Ru(cyclo[CCHCHCHCHCH])(chd)* → Ru(chd)* + cyclo[CCHCHCHCHCH]*", "values": "as above"}, {"step": "Ru(chd)* → Ru(cyclo[CH2CHCHCHCHCH])* + H*", "values": "as above"}, {"step": "Ru(cyclo[CH2CHCHCHCHCH])* → Ru* + cyclo[CH2CHCHCHCHCH]*", "values": "as above"}, {"step": "cyclo[CH2CHCHCHCHCH]* → C6H6* + H*", "values": "as above"}, {"step": "C6H6* → cyclo[CCHCHCHCHCH]* + H*", "values": "as above"}, {"step": "cyclo[CCHCHCHCHCH]* → cyclo[CCCHCHCHCH]* + H*", "times": "2", "values": "as above"}, {"step": "cyclo[CCCHCHCHCH]* → CCHCHCHCHC*", "times": "2", "values": "as above"}, {"step": "CCHCHCHCHC* → CCHCHCCHC* + H*", "times": "2", "values": "as above"}, {"step": "CCHCHCCHC* → CHCCHCHC* + C*", "times": "2", "values": "as above"}, {"step": "CHCCHCHC* → CCHCHC* + CH*", "times": "2", "values": "as above"}, {"step": "CH* + C* → CHC*", "times": "2", "rev-vdW-DF2": [1.05, 1.58, -3.8, -0.8, 1.3], "r²SCAN+rVV10": [1.2, 1.72, -5.2, -2.0, 0.2], "optB88-vdW": [0.97, 1.55, -3.5, -0.6, 1.4], "RPBE": [0.96, 1.52, -3.1, -0.3, 1.7], "bonds_at_the_saddle": "C–C 1.92 Å", "log10_prefactor": 13.1}, {"step": "2 CHC* → CCHCHC*", "rev-vdW-DF2": [-0.2, 1.27, -0.8, 1.6, 3.3], "r²SCAN+rVV10": [-0.11, 1.41, -2.3, 0.4, 2.2], "optB88-vdW": [-0.28, 1.22, -0.3, 2.0, 3.6], "RPBE": [-0.21, 1.32, -1.3, 1.1, 2.9], "bonds_at_the_saddle": "C–C 2.02 Å", "log10_prefactor": 12.8}, {"step": "2 H* → H2*, with no saddle by assumption", "times": "4", "values": "as above"}, {"step": "H2* → H2(g)", "times": "4", "values": "as above"}, {"step": "Ru* → Ru(s)", "values": "as above"}]}, "by_thermodynamics": {"about": "Each reactant's most favourable overall reaction by itself or with the film, whatever its rate, among the calculated solids and this network's gases, by rev-vdW-DF2's free energy at 300 °C.", "Ru(C6H6)(chd)": {"reaction": "Ru(C6H6)(chd)(g) → Ru(s) + 17/2 C(s) + 7/2 CH4(g)", "electronic energy, and free energy at 200, 300 and 400 °C with each gas at 1 bar, in eV": {"rev-vdW-DF2": [-5.39, -7.0, -7.3, -7.58], "r²SCAN+rVV10": [-5.57, -7.17, -7.47, -7.75], "optB88-vdW": [-5.54, -7.15, -7.45, -7.73], "RPBE": [-4.44, -6.05, -6.35, -6.63]}, "agreement": "The functionals agree on the sign at 300 °C, where they differ by up to 1.12 eV, or 16% of its mean size."}, "O3": {"reaction": "3/2 Ru(s) + O3(g) → 3/2 RuO2(s)", "electronic energy, and free energy at 200, 300 and 400 °C with each gas at 1 bar, in eV": {"rev-vdW-DF2": [-6.59, -5.51, -5.3, -5.09], "r²SCAN+rVV10": [-7.4, -6.32, -6.11, -5.9], "optB88-vdW": [-7.05, -5.96, -5.75, -5.54], "RPBE": [-5.23, -4.15, -3.94, -3.73]}, "agreement": "The functionals agree on the sign at 300 °C, where they differ by up to 2.17 eV, or 41% of its mean size."}}, "decomposition_in_the_gas": {"method": "Single points in Gaussian bases in our DFT code, on PBE0-D3(BJ) structures, for the single steps that a search with the learned potential OrbMol-v2 found likeliest. Saddles have transition-state theory's rates, and bonds that break without one a ceiling, from rejoining at every collision. The rates are for 10 Pa of the vapour in 100 Pa of N2, and are forward ones alone, so less is lost where the products rejoin. Surfaces, chains and routes of several steps aren't counted, and can be far faster. Against 5 measured rates of silanes' and aluminium alkyls' eliminations at high pressure, the rates were off by a mean factor of 18.1 in ωB97M-V, 19.8 in PBE0-D3(BJ) and 86.0 in r²SCAN-D4. As free-energy barriers, in ωB97M-V, 8 differences between them of over 0.2 eV (0.68 on average) were 29% off, and 100% had the right sign. So ωB97M-V missed our pass mark (tenfold, with differences under 50% off and 85% right in sign). No transition metal's rate was checked, nor the slowing at low pressure. These rates aren't in the simulation.", "Ru(C6H6)(chd)": {"fastest_at_400_°C": "Ru(C6H6)(chd) → Ru(chd) + C6H6", "doubts": ["A cyclic diene can pass its hydrogens to the metal and on to another ligand, or lose them as H2, in several steps, which the total lacks.", "Some of these results are doubtful; see the notes after them."], "log10 of a ceiling on the calculated channels' forward rate per second at 200, 300 and 400 °C": {"ωB97M-V": [-14.0, -8.3, -4.3], "PBE0-D3(BJ)": [-14.0, -8.3, -4.3], "r²SCAN-D4": [-15.0, -9.1, -5.0], "ωB97M(2)": [-20.2, -13.4, -8.6], "CCSD(T)": [-17.6, -11.3, -6.8]}, "notes_on_the_results": {"doubts": ["ωB97M-V's energy of Ru(C6H6)(chd) → Ru(chd) + C6H6 is 33 kJ/mol below CCSD(T)'s 338 (both electronic), so the main value is unsure.", "The energy of Ru(C6H6)(chd) → Ru(chd) + C6H6 by ωB97M(2) lies 47 kJ/mol outside the other functionals' 305 to 314 (all electronic). Either side may be wrong."]}}, "O3": {"fastest_at_400_°C": "O3 → O2 + O", "log10 of a ceiling on the calculated channels' forward rate per second at 200, 300 and 400 °C": {"ωB97M-V": [0.5, 1.8, 2.7], "PBE0-D3(BJ)": [0.5, 1.8, 2.7], "r²SCAN-D4": [-1.4, 0.2, 1.4], "ωB97M(2)": [0.3, 1.6, 2.5], "CCSD(T)": [-1.6, 0.1, 1.3]}}}}, "simulated_growth": {"about": "Simulated every 25 °C. Growth is the metal's atoms a nm² in the last cycle, and counts from 0.15. It's unlimited, as in chemical vapour deposition, if it's over 30 or if a dose of the precursor by itself still deposits over a quarter as much after 200 to 1,900 s of it, on the shared steps, which lack any traps or routes that this cycle's add. That deposit may then still be changing, by tenfold or more. What one reactant deposits otherwise is named at about that share, and etching is a net loss of the metal. Such rates assume an endless supply of gas. Self-limited growth needn't be saturated, since the cycle may clear the residues that stop a reactant by itself. A window is where growth is self-limited, the metal's share of the deposit is within 9 at.% of the film's, the precursor doesn't go on depositing with its residues, and no foreign solid is named. One is named only if it's favoured at the end of every dose (in unlimited growth, of the precursor's), among the elements and the incomplete set of compounds, nearly all binary, that were calculated. The face also has to hold over one atom a nm² of each of its foreign elements, even if only in whole ligands, so a solid may be favoured within a window too. Of several, the one that gains most for each of its atoms is named, though another may be more stable. All four functionals put every checked deposition from a halide, a carbonyl or RuO4 too far uphill, by about half of its enthalpy's mean size, so a lack of growth, or etching, may be false even where they agree.", "doubt": "The precursor's carbon has no sink in the model's main runs, so any that stays shuts the face, and limits the growth by assumption. A lack of deposition by the precursor alone, or a window's upper end, is therefore no sign that it's stable. In the other limit, if its carbon can also become graphite with no barrier, which may be too easy, the precursor alone first goes on depositing at 325 °C in rev-vdW-DF2. Only bare C atoms and chains become graphite, so any other fragments can jam the face, and delay that by over 100 K. RuO3 leaves as fast as its vapour pressure in the model allows at 650 °C in r²SCAN+rVV10. That rate is an upper bound, and the pressure can be several powers of ten off, so any etching, onset or end of growth there is unsure. Up to 400 °C the film is etched as RuO4 in only some functionals (325 to 400 °C in RPBE), so that may be their error. Near or below the simulated amounts of O*, DFT's layers rebuild the face or react, so their saturation is unsure, and a real face may go on reacting. Whether rev-vdW-DF2 has a window rests on which adsorbates are assumed to crowd each other.", "rev-vdW-DF2": {"outcomes": {"50 to 250 °C": "no growth of Ru, with solid RuO2 favoured", "275 °C": "self-limited growth, with solid RuO2 favoured", "300 to 625 °C": "self-limited growth", "650 °C": "etching"}, "°C": [100, 150, 200, 250, 300, 350, 400], "Ru in a cycle": [0, 0, 0, 0, 2.3, 2.4, 2.6], "Ru from the precursor alone, with no sink for its carbon": [0.028, 0.0064, 0, 0, 0, 0, 0], "Ru from the precursor alone, if its residues can form solids, and its carbon graphite, with no barrier": [0.028, 0.0064, 0, 0, 0.039, 2.9, 6.9], "C left in broken ligands by its first dose": [15, 15, 15, 15, 16, 17, 17], "at_250_°C_where_the_cycles_give_no_growth": {"left_on_each_nm2": {"O*": 14, "RuO(chd)*": 1.4, "CCHCHCCHC*": 0.72, "CCHCHC*": 0.69}, "most_limiting_step": "Ru(chd)* → Ru(cyclo[CH2CHCHCHCHCH])* + H*, in the dose and purge of Ru(C6H6)(chd). Its barrier on the bare face is 0.57 eV. Made ten times faster both ways, it raises the growth a few cycles later from 4.8e-06 to 4.7e-05, the most of 29 tried that pile up no residue. Over the last 20 of 200 more cycles the mean growth is 4.9e-05 with that haste, and 5e-06 without."}}, "r²SCAN+rVV10": {"outcomes": {"50 to 300 °C": "no growth of Ru, with solid RuO2 favoured", "325 to 650 °C": "self-limited growth"}, "°C": [100, 150, 200, 250, 300, 350, 400], "Ru in a cycle": [0, 0, 0, 0, 0, 3.0, 3.1], "Ru from the precursor alone, with no sink for its carbon": [0.99, 0.0065, 0, 0, 0, 0, 0], "Ru from the precursor alone, if its residues can form solids, and its carbon graphite, with no barrier": [1.0, 0.008, 0, 0, 0.01, 0.27, 3.6], "C left in broken ligands by its first dose": [15, 15, 15, 17, 17, 18, 18], "at_300_°C_where_the_cycles_give_no_growth": {"left_on_each_nm2": {"O*": 13, "CCHCHC*": 3.8, "RuO(chd)*": 0.29}, "most_limiting_step": "Ru(chd)* → Ru(cyclo[CH2CHCHCHCHCH])* + H*, in the dose and purge of Ru(C6H6)(chd). Its barrier on the bare face is 0.66 eV. Made ten times faster both ways, it raises the growth a few cycles later from 1.1e-05 to 0.0001, the most of 31 tried that pile up no residue. Over the last 20 of 200 more cycles the mean growth is 0.00018 with that haste, and 1.9e-05 without."}}, "optB88-vdW": {"outcomes": {"50 to 250 °C": "no growth of Ru, with solid RuO2 favoured", "275 to 300 °C": "self-limited growth, with solid RuO2 favoured", "325 to 600 °C": "self-limited growth", "625 to 650 °C": "etching"}, "°C": [100, 150, 200, 250, 300, 350, 400], "Ru in a cycle": [0, 0, 0, 0, 1.7, 2.0, 2.1], "Ru from the precursor alone, with no sink for its carbon": [0.0075, 0, 0, 0, 0, 0, 0], "Ru from the precursor alone, if its residues can form solids, and its carbon graphite, with no barrier": [0.0075, 0, 0, 0.015, 1.1, 2.7, 7.9], "C left in broken ligands by its first dose": [15, 15, 15, 15, 15, 15, 15], "at_250_°C_where_the_cycles_give_no_growth": {"left_on_each_nm2": {"O*": 14, "RuO(chd)*": 2.0, "CCHCHC*": 0.36, "CCHCHCCHC*": 0.072}, "most_limiting_step": "The face is still slowly filling with C, of which the doses remove less than they bring."}}, "RPBE": {"outcomes": {"50 to 250 °C": "no growth of Ru, with solid RuO2 favoured", "275 to 650 °C": "etching"}, "°C": [100, 150, 200, 250, 300, 350, 400], "Ru in a cycle": [0, 0, 0, -0.0056, -0.25, -0.36, -0.51], "Ru from the precursor alone, with no sink for its carbon": [0, 0, 0, 0, 0, 0, 0], "Ru from the precursor alone, if its residues can form solids, and its carbon graphite, with no barrier": [0, 0, 0, 0, 0, 0, 0], "C left in broken ligands by its first dose": [0, 0, 0, 0, 0, 0, 0], "at_250_°C_where_the_cycles_give_no_growth": {"left_on_each_nm2": {"O*": 10}}}, "rev-vdW-DF2, if every adsorbate crowds every other": {"50 to 150 °C": "no growth of Ru, with solid RuO2 favoured", "175 to 350 °C": "no growth of Ru, with solid C favoured", "375 to 475 °C": "self-limited growth, with solid C favoured", "500 °C": "etching, with solid RuO2 favoured", "525 to 650 °C": "etching"}}, "one_simulated_cycle": {"about": "Cycle 3 of rev-vdW-DF2's simulation at 350 °C, on each nm². Only the largest amounts are given.", "doses": [{"dose": "Ru(C6H6)(chd)", "gases_given_off_less_taken_up": {"H2(g)": 7.8, "CO(g)": 4.2, "Ru(C6H6)(chd)(g)": -2.4, "H2O(g)": 1.7, "CO2(g)": 1.7, "C6H6(g)": 1.3}, "left_after_its_purge": {"O*": 3.3, "CCHCHC*": 3.0, "C*": 1.2, "CCHCHCC*": 0.43}}, {"dose": "O3", "gases_given_off_less_taken_up": {"O2(g)": 23000000, "O3(g)": -15000000, "CO2(g)": 15, "H2O(g)": 3.4}, "left_after_its_purge": {"O*": 12}}]}, "simulated_window_up_to_400_°C": {"rev-vdW-DF2": "300 to 400 °C", "r²SCAN+rVV10": "325 to 400 °C", "optB88-vdW": "325 to 400 °C", "RPBE": "none", "agreement": "The functionals disagree on whether there is one.", "rev-vdW-DF2, if every adsorbate crowds every other": "none", "what the precursor's own deposition leaves of each window if its carbon can also become graphite with no barrier": {"rev-vdW-DF2": "300 °C", "r²SCAN+rVV10": "325 to 350 °C", "optB88-vdW": "none"}, "caveat": "Within rev-vdW-DF2's window, a long dose of the precursor by itself favours solid C. It might go on decomposing on that solid, which the model can't show, so a real window may end far lower.", "solids_within_a_cycle": "At 350 °C rev-vdW-DF2 favours solid C after Ru(C6H6)(chd), by 0.48 eV an atom; and RuO2 after O3, by 0.66 eV an atom. The model keeps such atoms on top, for another dose to remove, so a real film may be less pure, or that solid.", "self-limited growth, without the window's other conditions": {"rev-vdW-DF2": "275 to 400 °C", "r²SCAN+rVV10": "325 to 400 °C", "optB88-vdW": "275 to 400 °C", "RPBE": "none"}}}